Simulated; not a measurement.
{"film": "amorphous In–Zn oxide (In:Zn = 1:1)", "defect": "one H in an oxygen vacancy", "method": "Plane-wave PAW DFT in VASP 6.6.1, with the potentials In_d, Ga_d_GW, Zn, O and H, at 450 eV, in a periodic amorphous cell of about 72 metal atoms, made self-consistent at the one k-point (¼, ¼, ¼). Each run begins with a rough one in PBEsol, which in a charged cell gives a BRMIX warning, as it starts from neutral atoms. Every run is a single point at a structure that r²SCAN relaxed in our DFT code, in a cell that a learned potential had quenched. A defect's structure is a minimum from a search about one site. It needn't be the lowest there, nor its charge the stable one. The cell has one defect for about 100 O, and a uniform background cancels any charge. Its O are matched to the perfect film's by the least movement, which also names any vacant site, and a distance from the defect is from the nearest of that site and its H. r²SCAN and LAK are meta-GGAs, and HSE06 is a screened hybrid. A shift is a core electron's binding energy, as XPS sees it, less its element's mean in the perfect cell. An initial-state shift has no hole, and is that of the depth of r²SCAN's 1s level, for the metals too. A shift with the hole comes from the cost in total energy of taking an electron from one atom's O 1s, In 3d, Ga 2p or Zn 2p shell and out of the cell, while the valence electrons relax, without spin, and the atoms and the other core electrons are held. That cost less the 1s level's depth is set against its mean over eight O, or two atoms of that metal, drawn at random from the perfect cell, and the difference is added to the initial-state shift. A defect's cell is aligned with the perfect one on the levels of the half of the atoms that lie furthest from the defect. The atoms described are any hydroxyl's O, the nearest metal to any H on metal and, where electrons are trapped, the nearby metal or pair of metals whose spheres gain most s electrons in r²SCAN. Beside an H, those must also match the metals that hold the electrons in our DFT code. If that leaves no O or no metal, the most changed one is added, which is that within 4 Å whose 1s level the defect moves most, up or down. In, Ga and Zn count as bonded to O within 2.65, 2.35 and 2.5 Å, and to H within 2.45, 2.2 and 2.25, and H to O within 1.3.", "film's_making": "The film is modelled by 7 cubic, periodic and stoichiometric cells of 162 atoms, with no surface and no hydrogen of their own. A learned potential cooled each from a melt, at 10 K/ps from 1,900 to 700 K, at no pressure. 5 more of this film's cells were dropped for beginning to crystallise. r²SCAN relaxed the cells to zero pressure, though a cube keeps a shear stress of about 1 GPa, and aged them: it put a vacancy (neutral, and +2) or a proton at each O, or a hydride beside each metal atom, relaxed, undid that and relaxed again, and kept any form that was over 0.04 eV lower with no O–O or metal–metal bond. A wider search can still find lower ones. A sputtered or ALD film isn't made so, and its structure may differ.", "known_errors": "An initial-state shift can have the wrong sign beside a defect: in our first 450 or so defects, r²SCAN's hole added 0.4 to 1.0 eV at a hydroxyl, and took 0.3 to 1.0 eV from a metal with trapped electrons, 0.2 ± 0.1 from a hydride's metal and 0.1 ± 0.2 from an O beside a vacancy. Beside a charged defect that was alone, with no free carriers, the shifts would be roughly 0.2 eV higher for each positive charge and lower for each negative one, which can be 100% of them, and that isn't added. The few drawn atoms leave the zero of the shifts with a hole unsure by about 0.04 eV, or 8% of a shift of 0.5 eV. In five defects' cells, a cutoff of 600 eV or four k-points moved r²SCAN's shifts by at most 0.01 eV, or 2% of their mean size. Between gases, such shifts were within about 5% of those of PySCF with all electrons, though each metal had only two or three gases. No larger cell was tried, and no second code has repeated a film.", "lab_check": "Against hydroxyls' measured O 1s shifts in eight crystalline hydroxides and oxyhydroxides, r²SCAN's were 14% (0.16 eV) off on average, mostly too small, which passes our bar of 25%. LAK's and HSE06's were 12% off. In amorphous InGaZnO₄, ZnGa₂O₄ and ZnAl₂O₄, seven separations of O 1s from a metal's line, less the same in that metal's own oxide, were 92% (0.23 eV) off in r²SCAN, which misses that bar, though the sources themselves scatter by 0.1 to 0.3 eV. The shifts of metal–metal bonds in GaSe and InSe had the right sign and were 33% too small, but are too few for a test. No shift at a vacancy or a hydride was checked.", "series": "XPS shifts: single H atoms in oxygen vacancies in amorphous In–Zn oxide (In:Zn = 1:1)", "cell": {"name": "cell 6, site 132", "atoms_with_no_defect": "In36 Zn36 O90", "side_Å": 12.78, "film's_density_g/cm³": 6.32}, "charge": "+1", "hydrogen_is": "H on metal", "metals_about_the_vacant_site_in_the_perfect_film": "InZn3", "atoms_within_4_Å_of_the_defect_or_described_below,_by_their_numbers_in_this_cell,_xyz_in_Å": "the vacant site: 0.30 0.13 -0.17; H 161: 0.00 0.00 0.00; Zn 63: -1.54 0.62 -0.63; In 31: 0.15 -1.56 1.24; Zn 45: 0.58 2.16 0.93; O 109: 0.73 2.66 -1.02; O 140: -0.77 -2.71 -0.42; O 73: -1.93 -1.29 1.70; O 102: -2.19 1.80 0.76; In 8: 3.20 0.13 0.46; O 128: 2.17 -0.83 2.03; Zn 38: 0.32 1.76 -2.77; O 138: 0.08 1.50 2.72; O 134: 2.56 2.05 0.98; O 95: -1.59 1.45 -2.37; O 159: -3.29 -0.38 -0.80; Zn 66: -2.00 1.25 2.63; In 9: -2.86 -2.24 0.10; O 127: 3.61 1.03 -1.42; O 137: 3.53 -1.69 -0.62; O 149: 1.50 0.54 -3.70; Zn 52: 2.79 2.89 -0.96; O 92: 1.18 -3.46 1.33; O 132: 0.11 -1.88 3.43; In 25: 1.18 0.05 3.77", "about_this_form": ["The film doesn't go back once this defect is undone, so its changes include a lasting rearrangement."], "atoms": [{"line": "O 1s of atom 134", "is": "the most changed O within 4 Å", "neighbours_(and_how_many_O_each_metal_has)": "Zn at 1.91 Å (4 O), Zn at 1.99 Å (4 O), In at 2.09 Å (5 O), Zn at 2.13 Å (6 O)", "from_the_defect_Å": 3.18, "in_the_perfect_film": "Zn at 1.92 Å (4 O), Zn at 2.00 Å (5 O), In at 2.09 Å (5 O), Zn at 2.16 Å (6 O)", "moved_from_there_Å": 0.06, "initial-state_shift_in_r²SCAN_eV": 0.0, "of_which_the_change_from_the_perfect_film_eV": 0.29, "shift_with_the_hole_eV": {"r²SCAN": 0.09, "LAK": 0.08, "HSE06": 0.08}}, {"line": "Zn 2p of atom 63", "is": "the nearest metal to an H on metal", "neighbours": "O at 1.92, 1.94 and 2.03 Å; H at 1.77 Å; nearest metal Zn at 2.73 Å", "from_the_defect_Å": 1.77, "in_the_perfect_film": "O at 1.96, 1.97, 1.98 and 2.04 Å; nearest metal Zn at 2.66 Å", "moved_from_there_Å": 0.16, "initial-state_shift_in_r²SCAN_eV": 0.52, "of_which_the_change_from_the_perfect_film_eV": 0.63, "shift_with_the_hole_eV": {"r²SCAN": 0.24, "LAK": 0.17, "HSE06": 0.23}}], "other_atoms_within_4_Å": {"columns": "the atom (and its neighbours), its distance from the defect in Å, its initial-state shift in r²SCAN, and the change in that from the perfect film, in eV", "rows": ["In 31 (5 O and 1 H, was 6 O) 2.00 0.52 0.43", "Zn 45 (4 O, was 5 O) 2.32 0.26 0.46", "O 109 (InZn3) 2.70 -0.08 0.25", "O 140 (In2Zn2) 2.85 0.01 0.22", "O 73 (In3) 2.88 -0.36 0.10", "O 102 (InZn3) 2.93 -0.09 0.09", "In 8 (5 O) 2.96 -0.01 0.11", "O 128 (In3Zn) 3.04 0.51 0.27", "Zn 38 (4 O) 3.07 0.12 -0.11", "O 138 (InZn3) 3.11 0.24 0.06", "O 95 (In2Zn2) 3.19 0.15 0.15", "O 159 (InZn3) 3.41 -0.13 0.07", "Zn 66 (4 O) 3.54 -0.41 0.01", "In 9 (5 O, was 6 O) 3.63 -0.23 0.19", "O 127 (In3Zn) 3.65 -0.19 -0.05", "O 137 (In3Zn, was In2Zn) 3.73 0.25 0.17", "O 149 (InZn3) 3.75 0.35 -0.15", "Zn 52 (6 O) 3.80 -0.47 0.03", "O 92 (In3Zn) 3.89 0.13 0.09", "O 132 (In4) 3.92 -0.11 0.07", "In 25 (5 O) 3.95 0.38 0.24"]}, "initial-state_shifts_in_r²SCAN_of_the_cell's_89_O": {"mean_change_from_the_perfect_film_of_the_14_within_4_Å_eV": 0.12, "greatest_eV": {"here": 0.53, "at_the_same_sites_in_the_perfect_film": 0.5}, "number_over_+0.8_eV": {"here": 0, "at_the_same_sites_in_the_perfect_film": 0}}, "rough_addition_to_the_shifts_beside_the_defect_if_it_were_alone,_with_no_background_or_free_carriers,_as_a_point_charge_in_the_film's_calculated_static_permittivity_eV": 0.18, "mean_seconds_for_one_hole_on_16_vCPUs,_with_the_last_two_starting_from_r²SCAN's_orbitals": {"the start in PBEsol": 216, "r²SCAN": 393, "LAK": 536, "HSE06": 1912}, "run_times": ["r²SCAN ground state, with core levels and field gradients, in VASP, 2 runs (162 atoms): 517 to 779 s each on 16 vCPUs (Intel Xeon).", "single points with a core hole in r²SCAN, then LAK, then HSE06, in VASP, 2 runs (162 atoms): 3,046 to 3,071 s each on 16 vCPUs (Intel Xeon).", "LAK ground state, with core levels and field gradients, in VASP (162 atoms): 729 s on 16 vCPUs (Intel Xeon).", "HSE06 ground state, with core levels and field gradients, in VASP (162 atoms): 1,783 s on 16 vCPUs (AMD EPYC)."]}